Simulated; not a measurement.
{"film": "amorphous In–Ga oxide (In:Ga = 1:2)", "defect": "an oxygen vacancy", "method": "Plane-wave PAW DFT in VASP 6.6.1, with the potentials In_d, Ga_d_GW, Zn, O and H, at 450 eV, in a periodic amorphous cell of about 72 metal atoms, made self-consistent at the one k-point (¼, ¼, ¼). Each run begins with a rough one in PBEsol, which in a charged cell gives a BRMIX warning, as it starts from neutral atoms. Every run is a single point at a structure that r²SCAN relaxed in our DFT code, in a cell that a learned potential had quenched. A defect's structure is a minimum from a search about one site. It needn't be the lowest there, nor its charge the stable one. The cell has one defect for about 100 O, and a uniform background cancels any charge. Its O are matched to the perfect film's by the least movement, which also names any vacant site, and a distance from the defect is from the nearest of that site and its H. The O K edge is the absorption of X-rays by one O's 1s electron, in the dipole approximation, as the mean of three polarisations. The cell is made self-consistent, without spin, with a whole 1s electron or half of one taken from that O and from the cell, in the meta-GGA r²SCAN or LAK. With that density held, the empty levels are found at four special k-points. A line's energy is its level, plus the cost in total energy of the whole hole in the same functional, plus one constant for each method, which puts crystalline ZnO's highest peak at 537.6 eV, the median of seven published spectra, which span 1.1 eV. Lines are Gaussians, 1 eV wide at half height, and there are no vibrations or excitations of a second electron. Everything is for 528 to 548 eV. The edge is where the cross-section first reaches 0.25 Mb, the mean energy is weighted by it, and a peak is a maximum that stands out by 3% of the highest. An initial-state shift is the depth of r²SCAN's 1s level with no hole, less the mean in the perfect cell. For that, the levels of the half of the atoms that lie furthest from the defect are aligned with the perfect cell's. The O is the hydroxyl's, or at a vacancy the one within 4 Å whose level the vacancy changes most, up or down. It's compared with the O at the same site of the perfect film. A film's spectrum would be the mean over all its O. In, Ga and Zn count as bonded to O within 2.65, 2.35 and 2.5 Å, and to H within 2.45, 2.2 and 2.25, and H to O within 1.3.", "film's_making": "The film is modelled by 8 cubic, periodic and stoichiometric cells of 180 atoms, with no surface and no hydrogen of their own. A learned potential cooled each from a melt, at 10 K/ps from 1,900 to 700 K, at no pressure. r²SCAN relaxed the cells to zero pressure, though a cube keeps a shear stress of about 1 GPa, and aged them: it put a vacancy (neutral, and +2) or a proton at each O, or a hydride beside each metal atom, relaxed, undid that and relaxed again, and kept any form that was over 0.04 eV lower with no O–O or metal–metal bond. A wider search can still find lower ones. A sputtered or ALD film isn't made so, and its structure may differ.", "known_errors": "At three sites in r²SCAN with a whole hole, a 3×3×3 mesh in place of the four k-points changed the cross-section by 1% on average, and moved the edge and peaks by at most 0.1 eV, though a faint peak can come or go. No larger cell was tried, and no second code has repeated a spectrum.", "lab_check": "Six measured peaks of crystalline β-Ga₂O₃, In₂O₃ and Mg(OH)₂ were compared with our nearest ones. On the scale that we had fixed beforehand, from the highest peaks of ZnO and MgO, r²SCAN's with a whole hole were 1.0 eV off on average, or 30% of the peaks' spacing, which misses our bar of 15%. That matched different peaks of MgO, so after seeing the spectra we set the scale here on ZnO alone. On it the miss is 0.5 eV (15%) with a whole hole in either functional, which is no fresh test. Half a hole does as well on the oxides, but gives no separate first peak in the hydroxide. The heights weren't checked, and we found no measured spectrum of a film like these or of a defect.", "series": "O K edges: oxygen vacancies in amorphous In–Ga oxide (In:Ga = 1:2)", "cell": {"name": "cell 6, site 92", "atoms_with_no_defect": "In24 Ga48 O108", "side_Å": 13.07, "film's_density_g/cm³": 5.82}, "charge": "0", "metals_about_the_vacant_site_in_the_perfect_film": "Ga2", "atoms_within_4_Å_of_the_defect_or_described_below,_by_their_numbers_in_this_cell,_xyz_in_Å": "the vacant site: 0.00 0.00 0.00; Ga 36: -1.17 0.56 0.89; Ga 32: 0.69 1.47 -0.47; O 121: 2.13 0.43 -0.89; Ga 25: 2.01 -1.54 -0.73; O 143: 2.12 -1.27 1.14; O 146: -2.58 0.99 -0.21; O 116: 0.63 -1.73 -2.11; O 176: 0.17 1.63 -2.38; O 118: -1.86 -0.71 2.10; O 125: -1.64 -0.41 -2.70; O 165: -0.95 1.64 2.56; O 115: 1.95 1.54 2.00; In 19: -1.40 -2.44 -1.81; O 174: -0.51 -3.13 1.32; O 175: -2.78 -2.03 -0.40; O 88: 1.25 3.29 -0.25; In 17: -2.09 1.73 -2.26; In 18: 0.95 -2.27 2.55; In 12: 0.39 -0.18 -3.55; Ga 71: 3.11 0.12 1.88; Ga 33: 0.70 1.30 3.35; O 94: 0.81 -0.53 3.72", "O": "atom 143", "is": "the most changed O within 4 Å", "neighbours_(and_how_many_O_each_metal_has)": "Ga at 1.86 Å (4 O), Ga at 1.89 Å (5 O), In at 2.10 Å (5 O)", "from_the_defect_Å": 2.72, "in_the_perfect_film": "Ga at 1.85 Å (4 O), Ga at 1.90 Å (5 O), In at 2.13 Å (6 O)", "moved_from_there_Å": 0.23, "initial-state_shift_in_r²SCAN_eV": 0.21, "of_which_the_change_from_the_perfect_film_eV": 0.15, "absorption_in_the_perfect_film": {"cross-section_in_Mb_at_every_0.5_eV_from_528_eV": {"r²SCAN, whole hole": "0.00 0.00 0.00 0.00 0.00 0.00 0.01 0.04 0.13 0.26 0.47 0.83 1.27 1.40 1.03 0.64 0.51 0.56 0.64 0.66 0.73 0.81 0.82 0.73 0.57 0.53 0.59 0.60 0.56 0.51 0.44 0.36 0.32 0.30 0.30 0.31 0.31 0.32 0.33 0.32 0.31", "r²SCAN, half a hole": "0.00 0.00 0.00 0.00 0.00 0.01 0.03 0.08 0.15 0.23 0.38 0.67 1.07 1.28 1.15 0.86 0.68 0.69 0.72 0.76 0.87 0.91 0.90 0.85 0.79 0.79 0.78 0.76 0.70 0.62 0.53 0.46 0.41 0.39 0.39 0.37 0.37 0.37 0.35 0.34 0.36", "LAK, whole hole": "0.00 0.00 0.00 0.00 0.00 0.00 0.01 0.05 0.13 0.26 0.47 0.83 1.27 1.38 0.99 0.62 0.49 0.54 0.62 0.64 0.69 0.75 0.76 0.70 0.56 0.51 0.56 0.58 0.54 0.49 0.44 0.36 0.31 0.30 0.30 0.31 0.31 0.32 0.32 0.31 0.30"}, "peaks_in_eV_(and_Mb)": {"r²SCAN, whole hole": "534.4 (1.42), 538.8 (0.82), 541.3 (0.61)", "r²SCAN, half a hole": "534.5 (1.28), 538.5 (0.91)", "LAK, whole hole": "534.3 (1.40), 538.9 (0.76), 541.4 (0.58)"}, "edge_eV": {"r²SCAN, whole hole": 532.46, "r²SCAN, half a hole": 532.57, "LAK, whole hole": 532.46}, "mean_energy_eV": {"r²SCAN, whole hole": 538.67, "r²SCAN, half a hole": 539.0, "LAK, whole hole": 538.66}}, "absorption_with_the_defect": {"cross-section_in_Mb_at_every_0.5_eV_from_528_eV": {"r²SCAN, whole hole": "0.00 0.00 0.00 0.00 0.00 0.00 0.00 0.03 0.12 0.27 0.50 0.84 1.16 1.23 1.08 0.85 0.67 0.64 0.65 0.64 0.61 0.66 0.68 0.63 0.56 0.53 0.55 0.54 0.50 0.47 0.47 0.42 0.36 0.37 0.37 0.37 0.41 0.44 0.42 0.40 0.39", "r²SCAN, half a hole": "0.00 0.00 0.00 0.00 0.00 0.00 0.02 0.08 0.15 0.26 0.42 0.67 0.94 1.09 1.11 1.04 0.88 0.82 0.83 0.78 0.77 0.78 0.74 0.73 0.71 0.72 0.72 0.70 0.63 0.60 0.56 0.47 0.45 0.44 0.43 0.45 0.48 0.48 0.47 0.45 0.46", "LAK, whole hole": "0.00 0.00 0.00 0.00 0.00 0.00 0.01 0.04 0.13 0.28 0.51 0.83 1.14 1.21 1.05 0.82 0.65 0.63 0.64 0.60 0.58 0.62 0.63 0.59 0.54 0.52 0.54 0.53 0.48 0.46 0.46 0.42 0.36 0.37 0.37 0.38 0.41 0.44 0.41 0.39 0.37"}, "peaks_in_eV_(and_Mb)": {"r²SCAN, whole hole": "534.3 (1.24), 538.8 (0.68), 546.5 (0.44)", "r²SCAN, half a hole": "534.9 (1.11), 546.2 (0.49)", "LAK, whole hole": "534.4 (1.22), 538.8 (0.63), 546.4 (0.44)"}, "edge_eV": {"r²SCAN, whole hole": 532.44, "r²SCAN, half a hole": 532.46, "LAK, whole hole": 532.41}, "mean_energy_eV": {"r²SCAN, whole hole": 538.92, "r²SCAN, half a hole": 539.22, "LAK, whole hole": 538.91}}, "change_from_the_perfect_film_eV": {"edge": {"r²SCAN, whole hole": -0.03, "r²SCAN, half a hole": -0.11, "LAK, whole hole": -0.05}, "mean energy": {"r²SCAN, whole hole": 0.25, "r²SCAN, half a hole": 0.22, "LAK, whole hole": 0.25}}, "run_times": ["r²SCAN ground state, with core levels and field gradients, in VASP, 2 runs (179 to 180 atoms): 735 to 742 s each on 16 vCPUs (Intel Xeon).", "r²SCAN single point with a core hole, and its absorption at that density, in VASP, 2 runs (179 to 180 atoms): 2,246 to 2,435 s each on 16 vCPUs (Intel Xeon).", "r²SCAN single point with half a core hole, and its absorption at that density, in VASP, 2 runs (179 to 180 atoms): 2,421 to 2,554 s each on 16 vCPUs (AMD EPYC, Intel Xeon).", "LAK single point with a core hole, and its absorption at that density, in VASP, 2 runs (179 to 180 atoms): 2,658 to 3,605 s each on 16 vCPUs (AMD EPYC, Intel Xeon).", "LAK ground state, with core levels and field gradients, in VASP, 2 runs (179 to 180 atoms): 842 to 928 s each on 16 vCPUs (AMD EPYC, Intel Xeon)."]}